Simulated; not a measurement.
{"material": "amorphous Al₀.₉Nb₀.₁O₁.₆ on GaN", "family": "amorphous insulators on GaN and silicon carbide", "design": {"channel": "GaN", "host": "Al", "guest": "Nb", "share": 0.1, "nitrogen": 0}, "what": "one periodic stack of amorphous Al₀.₉Nb₀.₁O₁.₆ and GaN(0001), with two interfaces", "formula": "Al43Ga120Nb5H18N120O86", "method": "Quenched from the melt with the learned potential PET-MAD, and partly relaxed in r²SCAN with the channel's inner planes held. The barriers use this stack's line-up, HSE06 edges for the channel, and dielectric-dependent PBE0 edges for the vibrating glass. The channel is two mirrored halves, whose backs are capped with hydrogen and face each other across a gap.", "check_against_measurements": {"summary": "Barriers for holes were compared with 18 photoemission values from three groups, mostly of simple oxides on GaN. A change of insulator within one group's values was 0.63 eV off, against 1.03 eV for predicting no change, but among the metal oxides alone it was hardly better than predicting no change. Barriers for electrons failed the same check (1.6 eV off, no better than no change), and oxynitrides, the interface's own dipole and the other properties are unchecked.", "properties": {"barrier for holes": {"bar": "missed, with an error in a change of 0.63 eV, where 0.5 was allowed and predicting no change gives 1.03", "least_change_taken_as_resolved": "0.65 eV"}}, "failed": {"barrier for electrons": "an error in a change of 1.63 eV, against a bar of 0.50 and 1.60 for predicting no change"}}, "known_limit": "Against 12 measured cases on GaN and SiC, ten of this method's conduction edges were within about 0.8 eV, as often high as low. MgO's was about 3 eV too low, and that of an oxide of Al and Ti 1.5 eV too high. So a change in the barrier for electrons between insulators was no better than predicting none.", "caveats": ["By our own rule, a cell is partly crystallised if its cations' strongest Bragg peak is over half a perfect crystal's. Glassy ones have 0.15 to 0.4 of it, and some lie between.", "The hybrid's gaps of these glasses can miss those of real films by about 2 eV either way. Silica's is 9.9 eV against a measured 8.9 (Afanas'ev and Stesmans, 2000), and MgO's barriers on GaN are 2.3 eV for holes and 0.1 for electrons, against a measured 1.2 and 2.8 (Supardan and colleagues, 2019)."], "against_photoemission": "This very pair wasn't compared. In the check's Al₂O₃ on GaN, the insulator's conduction edge over the channel's valence edge is 0.13 eV above the median of 3 series of measurements (whose values span 0.8 eV), and the barrier for holes is within 0.1 eV of the median of 2 series of measurements (whose values span 0.8 eV). This design may miss by another amount.", "quench_ps": 14.1, "partly_crystallised": false, "strongest_bragg_peak_of_the_cations": 0.28, "barriers_ev": {"electrons": 2.89, "holes": 0.88}, "r2scan_gap_at_one_k_point_ev": 1.643, "largest_force_left_ev_angstrom": 0.107, "structure_from_learned_potential": {"lattice_angstrom": [[9.567, 5.524, 0.0], [-9.567, 5.524, 0.0], [0.0, 0.0, 47.681]], "sites_fractional": [["Ga", 0.0016, 0.5071, 0.5875], ["Ga", 0.1678, 0.8364, 0.5868], ["Ga", 0.9991, 0.0027, 0.5864], ["Ga", 0.1652, 0.3306, 0.586], ["Ga", 0.336, 0.6637, 0.5895], ["Ga", 0.3299, 0.1643, 0.5887], ["Ga", 0.5005, 0.4992, 0.5864], ["Ga", 0.6687, 0.8369, 0.5866], ["Ga", 0.4873, 0.986, 0.5889], ["Ga", 0.6648, 0.3345, 0.5896], ["Ga", 0.83, 0.6662, 0.5861], ["Ga", 0.8313, 0.1668, 0.5923], ["N", 0.1708, 0.6688, 0.5756], ["N", 0.3313, 0.0016, 0.5737], ["N", 0.1676, 0.1666, 0.5734], ["N", 0.3333, 0.4989, 0.5744], ["N", 0.4976, 0.8281, 0.5742], ["N", 0.4988, 0.3306, 0.5754], ["N", 0.6652, 0.6668, 0.5741], ["N", 0.835, 0.0082, 0.5745], ["N", 0.6605, 0.1616, 0.5783], ["N", 0.8312, 0.4986, 0.5741], ["N", 0.9972, 0.8335, 0.5743], ["N", 0.9968, 0.3348, 0.5765], ["Ga", 0.168, 0.667, 0.5341], ["Ga", 0.3335, 0.0007, 0.5335], ["Ga", 0.1675, 0.1665, 0.5332], ["Ga", 0.3335, 0.5006, 0.5336], ["Ga", 0.4992, 0.8325, 0.5338], ["Ga", 0.4998, 0.3322, 0.5341], ["Ga", 0.6665, 0.667, 0.5333], ["Ga", 0.8338, 0.0021, 0.5339], ["Ga", 0.6661, 0.1656, 0.5355], ["Ga", 0.8327, 0.4993, 0.5335], ["Ga", 0.9998, 0.8337, 0.5335], ["Ga", 0.9986, 0.3326, 0.5345], ["N", 0.0, 0.5, 0.5205], ["N", 0.1667, 0.8333, 0.5205], ["N", 0.0, 0.0, 0.5205], ["N", 0.1667, 0.3333, 0.5205], ["N", 0.3333, 0.6667, 0.5205], ["N", 0.3333, 0.1667, 0.5205], ["N", 0.5, 0.5, 0.5205], ["N", 0.6667, 0.8333, 0.5205], ["N", 0.5, 0.0, 0.5205], ["N", 0.6667, 0.3333, 0.5205], ["N", 0.8333, 0.6667, 0.5205], ["N", 0.8333, 0.1667, 0.5205], ["Ga", 0.0, 0.5, 0.4795], ["Ga", 0.1667, 0.8333, 0.4795], ["Ga", 0.0, 0.0, 0.4795], ["Ga", 0.1667, 0.3333, 0.4795], ["Ga", 0.3333, 0.6667, 0.4795], ["Ga", 0.3333, 0.1667, 0.4795], ["Ga", 0.5, 0.5, 0.4795], ["Ga", 0.6667, 0.8333, 0.4795], ["Ga", 0.5, 0.0, 0.4795], ["Ga", 0.6667, 0.3333, 0.4795], ["Ga", 0.8333, 0.6667, 0.4795], ["Ga", 0.8333, 0.1667, 0.4795], ["N", 0.1667, 0.6667, 0.4661], ["N", 0.3333, 1.0, 0.4661], ["N", 0.1667, 0.1667, 0.4661], ["N", 0.3333, 0.5, 0.4661], ["N", 0.5, 0.8333, 0.4661], ["N", 0.5, 0.3333, 0.4661], ["N", 0.6667, 0.6667, 0.4661], ["N", 0.8333, 1.0, 0.4661], ["N", 0.6667, 0.1667, 0.4661], ["N", 0.8333, 0.5, 0.4661], ["N", 0.0, 0.8333, 0.4661], ["N", 1.0, 0.3333, 0.4661], ["Ga", 0.1667, 0.6667, 0.425], ["Ga", 0.3333, 1.0, 0.425], ["Ga", 0.1667, 0.1667, 0.425], ["Ga", 0.3333, 0.5, 0.425], ["Ga", 0.5, 0.8333, 0.425], ["Ga", 0.5, 0.3333, 0.425], ["Ga", 0.6667, 0.6667, 0.425], ["Ga", 0.8333, 1.0, 0.425], ["Ga", 0.6667, 0.1667, 0.425], ["Ga", 0.8333, 0.5, 0.425], ["Ga", 0.0, 0.8333, 0.425], ["Ga", 1.0, 0.3333, 0.425], ["N", 0.0, 0.5, 0.4116], ["N", 0.1667, 0.8333, 0.4116], ["N", 0.0, 0.0, 0.4116], ["N", 0.1667, 0.3333, 0.4116], ["N", 0.3333, 0.6667, 0.4116], ["N", 0.3333, 0.1667, 0.4116], ["N", 0.5, 0.5, 0.4116], ["N", 0.6667, 0.8333, 0.4116], ["N", 0.5, 0.0, 0.4116], ["N", 0.6667, 0.3333, 0.4116], ["N", 0.8333, 0.6667, 0.4116], ["N", 0.8333, 0.1667, 0.4116], ["Ga", 0.0, 0.5, 0.3706], ["Ga", 0.1667, 0.8333, 0.3706], ["Ga", 0.0, 0.0, 0.3706], ["Ga", 0.1667, 0.3333, 0.3706], ["Ga", 0.3333, 0.6667, 0.3706], ["Ga", 0.3333, 0.1667, 0.3706], ["Ga", 0.5, 0.5, 0.3706], ["Ga", 0.6667, 0.8333, 0.3706], ["Ga", 0.5, 0.0, 0.3706], ["Ga", 0.6667, 0.3333, 0.3706], ["Ga", 0.8333, 0.6667, 0.3706], ["Ga", 0.8333, 0.1667, 0.3706], ["N", 0.1667, 0.6667, 0.3571], ["N", 0.3333, 1.0, 0.3571], ["N", 0.1667, 0.1667, 0.3571], ["N", 0.3333, 0.5, 0.3571], ["N", 0.5, 0.8333, 0.3571], ["N", 0.5, 0.3333, 0.3571], ["N", 0.6667, 0.6667, 0.3571], ["N", 0.8333, 1.0, 0.3571], ["N", 0.6667, 0.1667, 0.3571], ["N", 0.8333, 0.5, 0.3571], ["N", 0.0, 0.8333, 0.3571], ["N", 1.0, 0.3333, 0.3571], ["H", 0.3333, 1.0, 0.3357], ["H", 0.1667, 0.1667, 0.3357], ["H", 0.3333, 0.5, 0.3357], ["H", 0.5, 0.8333, 0.3357], ["H", 0.6667, 0.6667, 0.3357], ["H", 0.6667, 0.1667, 0.3357], ["H", 0.8333, 0.5, 0.3357], ["H", 0.0, 0.8333, 0.3357], ["H", 1.0, 0.3333, 0.3357], ["Ga", 0.0088, 0.5021, 0.9986], ["Ga", 0.165, 0.8287, 0.9973], ["Ga", 0.0028, 0.9987, 0.9993], ["Ga", 0.1661, 0.3303, 0.004], ["Ga", 0.3385, 0.6667, 0.9999], ["Ga", 0.3322, 0.1677, 0.002], ["Ga", 0.4994, 0.4985, 0.0016], ["Ga", 0.6672, 0.8355, 0.9997], ["Ga", 0.5034, 0.0025, 0.9989], ["Ga", 0.6687, 0.3337, 0.9973], ["Ga", 0.8331, 0.6657, 0.0068], ["Ga", 0.8339, 0.1665, 0.9993], ["N", 0.1717, 0.6689, 0.013], ["N", 0.3304, 0.9972, 0.0118], ["N", 0.1643, 0.1629, 0.0154], ["N", 0.3346, 0.499, 0.0149], ["N", 0.5, 0.8349, 0.0138], ["N", 0.5043, 0.3335, 0.0138], ["N", 0.6668, 0.6657, 0.0144], ["N", 0.8367, 0.9995, 0.0128], ["N", 0.6692, 0.1715, 0.0133], ["N", 0.8383, 0.4995, 0.0117], ["N", 0.0011, 0.8321, 0.0134], ["N", 0.9985, 0.3341, 0.0139], ["Ga", 0.1678, 0.6674, 0.0539], ["Ga", 0.3332, 0.9989, 0.0535], ["Ga", 0.1663, 0.1658, 0.0555], ["Ga", 0.3337, 0.5006, 0.0552], ["Ga", 0.4997, 0.8338, 0.0542], ["Ga", 0.5012, 0.3333, 0.0545], ["Ga", 0.6654, 0.667, 0.0554], ["Ga", 0.834, 0.0002, 0.0539], ["Ga", 0.6668, 0.1673, 0.0539], ["Ga", 0.8338, 0.4974, 0.0544], ["Ga", 0.0024, 0.8354, 0.0549], ["Ga", 0.9987, 0.3332, 0.0546], ["N", 0.0, 0.5, 0.0679], ["N", 0.1667, 0.8333, 0.0679], ["N", 0.0, 0.0, 0.0679], ["N", 0.1667, 0.3333, 0.0679], ["N", 0.3333, 0.6667, 0.0679], ["N", 0.3333, 0.1667, 0.0679], ["N", 0.5, 0.5, 0.0679], ["N", 0.6667, 0.8333, 0.0679], ["N", 0.5, 0.0, 0.0679], ["N", 0.6667, 0.3333, 0.0679], ["N", 0.8333, 0.6667, 0.0679], ["N", 0.8333, 0.1667, 0.0679], ["Ga", 0.0, 0.5, 0.1089], ["Ga", 0.1667, 0.8333, 0.1089], ["Ga", 0.0, 0.0, 0.1089], ["Ga", 0.1667, 0.3333, 0.1089], ["Ga", 0.3333, 0.6667, 0.1089], ["Ga", 0.3333, 0.1667, 0.1089], ["Ga", 0.5, 0.5, 0.1089], ["Ga", 0.6667, 0.8333, 0.1089], ["Ga", 0.5, 0.0, 0.1089], ["Ga", 0.6667, 0.3333, 0.1089], ["Ga", 0.8333, 0.6667, 0.1089], ["Ga", 0.8333, 0.1667, 0.1089], ["N", 0.1667, 0.6667, 0.1224], ["N", 0.3333, 1.0, 0.1224], ["N", 0.1667, 0.1667, 0.1224], ["N", 0.3333, 0.5, 0.1224], ["N", 0.5, 0.8333, 0.1224], ["N", 0.5, 0.3333, 0.1224], ["N", 0.6667, 0.6667, 0.1224], ["N", 0.8333, 1.0, 0.1224], ["N", 0.6667, 0.1667, 0.1224], ["N", 0.8333, 0.5, 0.1224], ["N", 0.0, 0.8333, 0.1224], ["N", 1.0, 0.3333, 0.1224], ["Ga", 0.1667, 0.6667, 0.1634], ["Ga", 0.3333, 1.0, 0.1634], ["Ga", 0.1667, 0.1667, 0.1634], ["Ga", 0.3333, 0.5, 0.1634], ["Ga", 0.5, 0.8333, 0.1634], ["Ga", 0.5, 0.3333, 0.1634], ["Ga", 0.6667, 0.6667, 0.1634], ["Ga", 0.8333, 1.0, 0.1634], ["Ga", 0.6667, 0.1667, 0.1634], ["Ga", 0.8333, 0.5, 0.1634], ["Ga", 0.0, 0.8333, 0.1634], ["Ga", 1.0, 0.3333, 0.1634], ["N", 0.0, 0.5, 0.1768], ["N", 0.1667, 0.8333, 0.1768], ["N", 0.0, 0.0, 0.1768], ["N", 0.1667, 0.3333, 0.1768], ["N", 0.3333, 0.6667, 0.1768], ["N", 0.3333, 0.1667, 0.1768], ["N", 0.5, 0.5, 0.1768], ["N", 0.6667, 0.8333, 0.1768], ["N", 0.5, 0.0, 0.1768], ["N", 0.6667, 0.3333, 0.1768], ["N", 0.8333, 0.6667, 0.1768], ["N", 0.8333, 0.1667, 0.1768], ["Ga", 0.0, 0.5, 0.2179], ["Ga", 0.1667, 0.8333, 0.2179], ["Ga", 0.0, 0.0, 0.2179], ["Ga", 0.1667, 0.3333, 0.2179], ["Ga", 0.3333, 0.6667, 0.2179], ["Ga", 0.3333, 0.1667, 0.2179], ["Ga", 0.5, 0.5, 0.2179], ["Ga", 0.6667, 0.8333, 0.2179], ["Ga", 0.5, 0.0, 0.2179], ["Ga", 0.6667, 0.3333, 0.2179], ["Ga", 0.8333, 0.6667, 0.2179], ["Ga", 0.8333, 0.1667, 0.2179], ["N", 0.1667, 0.6667, 0.2313], ["N", 0.3333, 1.0, 0.2313], ["N", 0.1667, 0.1667, 0.2313], ["N", 0.3333, 0.5, 0.2313], ["N", 0.5, 0.8333, 0.2313], ["N", 0.5, 0.3333, 0.2313], ["N", 0.6667, 0.6667, 0.2313], ["N", 0.8333, 1.0, 0.2313], ["N", 0.6667, 0.1667, 0.2313], ["N", 0.8333, 0.5, 0.2313], ["N", 0.0, 0.8333, 0.2313], ["N", 1.0, 0.3333, 0.2313], ["H", 0.3333, 1.0, 0.2527], ["H", 0.1667, 0.1667, 0.2527], ["H", 0.3333, 0.5, 0.2527], ["H", 0.5, 0.8333, 0.2527], ["H", 0.6667, 0.6667, 0.2527], ["H", 0.6667, 0.1667, 0.2527], ["H", 0.8333, 0.5, 0.2527], ["H", 0.0, 0.8333, 0.2527], ["H", 1.0, 0.3333, 0.2527], ["O", 0.2016, 0.7469, 0.7704], ["O", 0.1512, 0.3203, 0.9652], ["O", 0.8236, 0.3794, 0.8225], ["O", 0.1197, 0.8008, 0.9595], ["O", 0.4696, 0.4648, 0.7148], ["O", 0.0069, 0.1862, 0.6706], ["O", 0.0418, 0.4315, 0.8637], ["Al", 0.8272, 0.1371, 0.6689], ["Al", 0.4066, 0.7558, 0.8539], ["O", 0.2012, 0.8672, 0.7197], ["Al", 0.508, 0.6546, 0.9475], ["O", 0.3344, 0.8539, 0.8668], ["Al", 0.4864, 0.3422, 0.9496], ["O", 0.525, 0.5975, 0.7674], ["O", 0.0418, 0.0239, 0.8198], ["O", 0.8408, 0.2166, 0.6318], ["Al", 0.9505, 0.497, 0.8441], ["O", 0.5249, 0.0377, 0.8263], ["O", 0.1012, 0.5753, 0.8198], ["Al", 0.3244, 0.849, 0.9043], ["Al", 0.9595, 0.1078, 0.8078], ["Al", 0.6475, 0.0233, 0.8072], ["Al", 0.6652, 0.5293, 0.6444], ["Al", 0.9852, 0.6931, 0.6396], ["O", 0.6854, 0.8719, 0.6229], ["O", 0.44, 0.0205, 0.7597], ["O", 0.2154, 0.8949, 0.8182], ["Al", 0.8409, 0.1199, 0.7504], ["O", 0.7823, 0.6335, 0.7257], ["O", 0.6882, 0.9947, 0.7339], ["O", 0.693, 0.3788, 0.6286], ["O", 0.3383, 0.6248, 0.6292], ["O", 0.7556, 0.9611, 0.6796], ["O", 0.391, 0.9041, 0.6218], ["Al", 0.0776, 0.8832, 0.6976], ["Al", 0.1712, 0.523, 0.8897], ["Al", 0.371, 0.0019, 0.8434], ["Al", 0.9029, 0.3313, 0.7981], ["Al", 0.0839, 0.9216, 0.8006], ["O", 0.9663, 0.0878, 0.7674], ["O", 0.3291, 0.2154, 0.9649], ["O", 0.8835, 0.5227, 0.9203], ["Nb", 0.6412, 0.2907, 0.6957], ["O", 0.6235, 0.6993, 0.8216], ["O", 0.7839, 0.9978, 0.8232], ["Al", 0.1439, 0.5816, 0.7536], ["Al", 0.3392, 0.1382, 0.9], ["O", 0.8063, 0.7932, 0.87], ["Al", 0.6469, 0.5988, 0.7024], ["O", 0.3405, 0.6239, 0.9618], ["O", 0.1801, 0.1175, 0.9166], ["O", 0.196, 0.3297, 0.6241], ["O", 0.8978, 0.4245, 0.6761], ["Al", 0.1805, 0.4783, 0.9485], ["Al", 0.3095, 0.8239, 0.7001], ["Al", 0.9026, 0.3886, 0.7343], ["O", 0.3153, 0.4972, 0.8106], ["O", 0.6614, 0.4575, 0.6789], ["O", 0.0559, 0.015, 0.9618], ["O", 0.7528, 0.9847, 0.9128], ["Nb", 0.8473, 0.6675, 0.889], ["O", 0.7018, 0.2244, 0.9143], ["O", 0.9141, 0.2457, 0.7248], ["O", 0.2038, 0.1933, 0.7227], ["Al", 0.1681, 0.4611, 0.8331], ["O", 0.4516, 0.2113, 0.6992], ["Al", 0.3443, 0.467, 0.641], ["O", 0.6701, 0.6687, 0.6667], ["O", 0.9453, 0.7832, 0.7814], ["O", 0.3498, 0.9239, 0.6701], ["Al", 0.3665, 0.7795, 0.6501], ["O", 0.7267, 0.3426, 0.7298], ["Al", 0.4451, 0.5855, 0.7352], ["O", 0.5001, 0.5, 0.9622], ["O", 0.9926, 0.785, 0.916], ["Al", 0.0422, 0.5819, 0.6873], ["Al", 0.6063, 0.876, 0.7044], ["Al", 0.0417, 0.6479, 0.9349], ["O", 0.82, 0.1552, 0.9616], ["O", 0.9865, 0.5363, 0.6266], ["O", 0.5285, 0.0277, 0.9618], ["O", 0.6839, 0.5085, 0.8969], ["O", 0.4859, 0.2811, 0.9164], ["O", 0.5831, 0.8322, 0.8635], ["Al", 0.6058, 0.8338, 0.9005], ["Al", 0.529, 0.9363, 0.7526], ["O", 0.0552, 0.524, 0.9606], ["Al", 0.663, 0.8167, 0.6562], ["O", 0.2966, 0.5793, 0.8622], ["O", 0.4944, 0.8951, 0.9136], ["O", 0.6526, 0.3663, 0.9593], ["O", 0.222, 0.6678, 0.6782], ["Al", 0.2175, 0.7433, 0.8078], ["O", 0.3086, 0.1341, 0.627], ["O", 0.2826, 0.9695, 0.9174], ["O", 0.029, 0.2922, 0.8141], ["O", 0.5372, 0.6668, 0.9125], ["O", 0.1818, 0.6715, 0.9103], ["O", 0.7797, 0.1607, 0.7831], ["O", 0.4442, 0.8452, 0.7211], ["O", 0.6867, 0.1682, 0.6778], ["O", 0.186, 0.4258, 0.9156], ["Al", 0.1678, 0.1878, 0.9482], ["O", 0.5063, 0.7976, 0.6705], ["O", 0.6397, 0.8044, 0.9632], ["O", 0.307, 0.3419, 0.6693], ["O", 0.5059, 0.495, 0.6262], ["O", 0.9861, 0.9105, 0.7256], ["O", 0.1796, 0.0114, 0.7687], ["O", 0.2879, 0.5723, 0.744], ["Al", 0.2642, 0.9246, 0.7556], ["O", 0.132, 0.8353, 0.6255], ["Al", 0.8835, 0.7608, 0.7483], ["Al", 0.0936, 0.073, 0.7462], ["Al", 0.1205, 0.9364, 0.9341], ["Nb", 0.6748, 0.0712, 0.9345], ["O", 0.0364, 0.5589, 0.7233], ["O", 0.5697, 0.8724, 0.7829], ["Al", 0.8455, 0.3761, 0.6414], ["Al", 0.3494, 0.2964, 0.7034], ["O", 0.9346, 0.6269, 0.8609], ["O", 0.0147, 0.0447, 0.6242], ["Nb", 0.477, 0.6585, 0.7988], ["O", 0.1553, 0.0102, 0.6704], ["O", 0.0059, 0.7206, 0.6766], ["O", 0.5927, 0.7197, 0.7165], ["O", 0.9847, 0.4383, 0.7682], ["Al", 0.7042, 0.3837, 0.9196], ["Al", 0.7264, 0.8422, 0.8443], ["O", 0.3756, 0.7536, 0.8176], ["Al", 0.2795, 0.9789, 0.6437], ["O", 0.824, 0.6595, 0.6258], ["O", 0.3547, 0.1152, 0.8651], ["Nb", 0.1338, 0.1606, 0.6514]]}, "structure_after_r2scan": {"lattice_angstrom": [[9.567, 5.524, 0.0], [-9.567, 5.524, 0.0], [0.0, 0.0, 47.681]], "sites_fractional": [["Ga", 0.0031, 0.5069, 0.5876], ["Ga", 0.1698, 0.8368, 0.5871], ["Ga", 0.0013, 0.0035, 0.587], ["Ga", 0.1675, 0.3308, 0.5866], ["Ga", 0.338, 0.6639, 0.59], ["Ga", 0.332, 0.1645, 0.5891], ["Ga", 0.5025, 0.4996, 0.5869], ["Ga", 0.6711, 0.8375, 0.5869], ["Ga", 0.4893, 0.986, 0.5891], ["Ga", 0.667, 0.3349, 0.59], ["Ga", 0.8324, 0.6666, 0.5866], ["Ga", 0.8332, 0.1667, 0.5927], ["N", 0.1727, 0.6692, 0.5757], ["N", 0.3331, 0.0016, 0.5739], ["N", 0.1697, 0.167, 0.5736], ["N", 0.3353, 0.4992, 0.5745], ["N", 0.4997, 0.8281, 0.5743], ["N", 0.5008, 0.3312, 0.5756], ["N", 0.6674, 0.6671, 0.5744], ["N", 0.8375, 0.0087, 0.5746], ["N", 0.6625, 0.1619, 0.5784], ["N", 0.8331, 0.4991, 0.5741], ["N", 0.9992, 0.8341, 0.5746], ["N", 0.9991, 0.335, 0.5767], ["Ga", 0.1682, 0.6671, 0.5342], ["Ga", 0.3337, 0.0008, 0.5337], ["Ga", 0.1677, 0.1666, 0.5335], ["Ga", 0.3338, 0.5006, 0.5338], ["Ga", 0.4994, 0.8324, 0.534], ["Ga", 0.5, 0.3322, 0.5343], ["Ga", 0.6668, 0.667, 0.5336], ["Ga", 0.8342, 0.0023, 0.5341], ["Ga", 0.6662, 0.1656, 0.5356], ["Ga", 0.8329, 0.4995, 0.5337], ["Ga", 0.9999, 0.8338, 0.5337], ["Ga", 0.9989, 0.3327, 0.5347], ["N", 0.0, 0.5, 0.5205], ["N", 0.1667, 0.8333, 0.5205], ["N", 0.0, 0.0, 0.5205], ["N", 0.1667, 0.3333, 0.5205], ["N", 0.3333, 0.6667, 0.5205], ["N", 0.3333, 0.1667, 0.5205], ["N", 0.5, 0.5, 0.5205], ["N", 0.6667, 0.8333, 0.5205], ["N", 0.5, 0.0, 0.5205], ["N", 0.6667, 0.3333, 0.5205], ["N", 0.8333, 0.6667, 0.5205], ["N", 0.8333, 0.1667, 0.5205], ["Ga", 0.0, 0.5, 0.4795], ["Ga", 0.1667, 0.8333, 0.4795], ["Ga", 0.0, 0.0, 0.4795], ["Ga", 0.1667, 0.3333, 0.4795], ["Ga", 0.3333, 0.6667, 0.4795], ["Ga", 0.3333, 0.1667, 0.4795], ["Ga", 0.5, 0.5, 0.4795], ["Ga", 0.6667, 0.8333, 0.4795], ["Ga", 0.5, 0.0, 0.4795], ["Ga", 0.6667, 0.3333, 0.4795], ["Ga", 0.8333, 0.6667, 0.4795], ["Ga", 0.8333, 0.1667, 0.4795], ["N", 0.1667, 0.6667, 0.4661], ["N", 0.3333, 1.0, 0.4661], ["N", 0.1667, 0.1667, 0.4661], ["N", 0.3333, 0.5, 0.4661], ["N", 0.5, 0.8333, 0.4661], ["N", 0.5, 0.3333, 0.4661], ["N", 0.6667, 0.6667, 0.4661], ["N", 0.8333, 1.0, 0.4661], ["N", 0.6667, 0.1667, 0.4661], ["N", 0.8333, 0.5, 0.4661], ["N", 0.0, 0.8333, 0.4661], ["N", 1.0, 0.3333, 0.4661], ["Ga", 0.1667, 0.6667, 0.425], ["Ga", 0.3333, 1.0, 0.425], ["Ga", 0.1667, 0.1667, 0.425], ["Ga", 0.3333, 0.5, 0.425], ["Ga", 0.5, 0.8333, 0.425], ["Ga", 0.5, 0.3333, 0.425], ["Ga", 0.6667, 0.6667, 0.425], ["Ga", 0.8333, 1.0, 0.425], ["Ga", 0.6667, 0.1667, 0.425], ["Ga", 0.8333, 0.5, 0.425], ["Ga", 0.0, 0.8333, 0.425], ["Ga", 1.0, 0.3333, 0.425], ["N", 0.0, 0.5, 0.4116], ["N", 0.1667, 0.8333, 0.4116], ["N", 0.0, 0.0, 0.4116], ["N", 0.1667, 0.3333, 0.4116], ["N", 0.3333, 0.6667, 0.4116], ["N", 0.3333, 0.1667, 0.4116], ["N", 0.5, 0.5, 0.4116], ["N", 0.6667, 0.8333, 0.4116], ["N", 0.5, 0.0, 0.4116], ["N", 0.6667, 0.3333, 0.4116], ["N", 0.8333, 0.6667, 0.4116], ["N", 0.8333, 0.1667, 0.4116], ["Ga", 0.0, 0.5, 0.3706], ["Ga", 0.1667, 0.8333, 0.3706], ["Ga", 0.0, 0.0, 0.3706], ["Ga", 0.1667, 0.3333, 0.3706], ["Ga", 0.3333, 0.6667, 0.3706], ["Ga", 0.3333, 0.1667, 0.3706], ["Ga", 0.5, 0.5, 0.3706], ["Ga", 0.6667, 0.8333, 0.3706], ["Ga", 0.5, 0.0, 0.3706], ["Ga", 0.6667, 0.3333, 0.3706], ["Ga", 0.8333, 0.6667, 0.3706], ["Ga", 0.8333, 0.1667, 0.3706], ["N", 0.1667, 0.6667, 0.3571], ["N", 0.3333, 1.0, 0.3571], ["N", 0.1667, 0.1667, 0.3571], ["N", 0.3333, 0.5, 0.3571], ["N", 0.5, 0.8333, 0.3571], ["N", 0.5, 0.3333, 0.3571], ["N", 0.6667, 0.6667, 0.3571], ["N", 0.8333, 1.0, 0.3571], ["N", 0.6667, 0.1667, 0.3571], ["N", 0.8333, 0.5, 0.3571], ["N", 0.0, 0.8333, 0.3571], ["N", 1.0, 0.3333, 0.3571], ["H", 0.3333, 1.0, 0.3357], ["H", 0.1667, 0.1667, 0.3357], ["H", 0.3333, 0.5, 0.3357], ["H", 0.5, 0.8333, 0.3357], ["H", 0.6667, 0.6667, 0.3357], ["H", 0.6667, 0.1667, 0.3357], ["H", 0.8333, 0.5, 0.3357], ["H", 0.0, 0.8333, 0.3357], ["H", 1.0, 0.3333, 0.3357], ["Ga", 0.0058, 0.5021, 0.9982], ["Ga", 0.1628, 0.8288, 0.997], ["Ga", 0.0008, 0.999, 0.9989], ["Ga", 0.1644, 0.3309, 0.0035], ["Ga", 0.3365, 0.6667, 0.9995], ["Ga", 0.3298, 0.1675, 0.0019], ["Ga", 0.4979, 0.4986, 0.0017], ["Ga", 0.6647, 0.8352, 0.9998], ["Ga", 0.5013, 0.0025, 0.9988], ["Ga", 0.666, 0.3327, 0.9974], ["Ga", 0.8317, 0.666, 0.0061], ["Ga", 0.8313, 0.1666, 0.9991], ["N", 0.1697, 0.6687, 0.0127], ["N", 0.3285, 0.9974, 0.0117], ["N", 0.1624, 0.1635, 0.0151], ["N", 0.3329, 0.4993, 0.0148], ["N", 0.4975, 0.8348, 0.0137], ["N", 0.5017, 0.3333, 0.0139], ["N", 0.6656, 0.6657, 0.0143], ["N", 0.835, 0.9998, 0.0126], ["N", 0.6671, 0.1708, 0.0134], ["N", 0.8362, 0.4994, 0.0117], ["N", 0.9996, 0.8329, 0.0133], ["N", 0.997, 0.3344, 0.0136], ["Ga", 0.1676, 0.6674, 0.0536], ["Ga", 0.3329, 0.9989, 0.0534], ["Ga", 0.1659, 0.166, 0.0552], ["Ga", 0.3333, 0.5006, 0.055], ["Ga", 0.4991, 0.8337, 0.0541], ["Ga", 0.5009, 0.3333, 0.0544], ["Ga", 0.6654, 0.667, 0.0552], ["Ga", 0.8339, 0.0004, 0.0537], ["Ga", 0.6666, 0.1672, 0.0538], ["Ga", 0.8336, 0.4975, 0.0542], ["Ga", 0.002, 0.8354, 0.0546], ["Ga", 0.9985, 0.3332, 0.0543], ["N", 0.0, 0.5, 0.0679], ["N", 0.1667, 0.8333, 0.0679], ["N", 0.0, 0.0, 0.0679], ["N", 0.1667, 0.3333, 0.0679], ["N", 0.3333, 0.6667, 0.0679], ["N", 0.3333, 0.1667, 0.0679], ["N", 0.5, 0.5, 0.0679], ["N", 0.6667, 0.8333, 0.0679], ["N", 0.5, 0.0, 0.0679], ["N", 0.6667, 0.3333, 0.0679], ["N", 0.8333, 0.6667, 0.0679], ["N", 0.8333, 0.1667, 0.0679], ["Ga", 0.0, 0.5, 0.1089], ["Ga", 0.1667, 0.8333, 0.1089], ["Ga", 0.0, 0.0, 0.1089], ["Ga", 0.1667, 0.3333, 0.1089], ["Ga", 0.3333, 0.6667, 0.1089], ["Ga", 0.3333, 0.1667, 0.1089], ["Ga", 0.5, 0.5, 0.1089], ["Ga", 0.6667, 0.8333, 0.1089], ["Ga", 0.5, 0.0, 0.1089], ["Ga", 0.6667, 0.3333, 0.1089], ["Ga", 0.8333, 0.6667, 0.1089], ["Ga", 0.8333, 0.1667, 0.1089], ["N", 0.1667, 0.6667, 0.1224], ["N", 0.3333, 1.0, 0.1224], ["N", 0.1667, 0.1667, 0.1224], ["N", 0.3333, 0.5, 0.1224], ["N", 0.5, 0.8333, 0.1224], ["N", 0.5, 0.3333, 0.1224], ["N", 0.6667, 0.6667, 0.1224], ["N", 0.8333, 1.0, 0.1224], ["N", 0.6667, 0.1667, 0.1224], ["N", 0.8333, 0.5, 0.1224], ["N", 0.0, 0.8333, 0.1224], ["N", 1.0, 0.3333, 0.1224], ["Ga", 0.1667, 0.6667, 0.1634], ["Ga", 0.3333, 1.0, 0.1634], ["Ga", 0.1667, 0.1667, 0.1634], ["Ga", 0.3333, 0.5, 0.1634], ["Ga", 0.5, 0.8333, 0.1634], ["Ga", 0.5, 0.3333, 0.1634], ["Ga", 0.6667, 0.6667, 0.1634], ["Ga", 0.8333, 1.0, 0.1634], ["Ga", 0.6667, 0.1667, 0.1634], ["Ga", 0.8333, 0.5, 0.1634], ["Ga", 0.0, 0.8333, 0.1634], ["Ga", 1.0, 0.3333, 0.1634], ["N", 0.0, 0.5, 0.1768], ["N", 0.1667, 0.8333, 0.1768], ["N", 0.0, 0.0, 0.1768], ["N", 0.1667, 0.3333, 0.1768], ["N", 0.3333, 0.6667, 0.1768], ["N", 0.3333, 0.1667, 0.1768], ["N", 0.5, 0.5, 0.1768], ["N", 0.6667, 0.8333, 0.1768], ["N", 0.5, 0.0, 0.1768], ["N", 0.6667, 0.3333, 0.1768], ["N", 0.8333, 0.6667, 0.1768], ["N", 0.8333, 0.1667, 0.1768], ["Ga", 0.0, 0.5, 0.2179], ["Ga", 0.1667, 0.8333, 0.2179], ["Ga", 0.0, 0.0, 0.2179], ["Ga", 0.1667, 0.3333, 0.2179], ["Ga", 0.3333, 0.6667, 0.2179], ["Ga", 0.3333, 0.1667, 0.2179], ["Ga", 0.5, 0.5, 0.2179], ["Ga", 0.6667, 0.8333, 0.2179], ["Ga", 0.5, 0.0, 0.2179], ["Ga", 0.6667, 0.3333, 0.2179], ["Ga", 0.8333, 0.6667, 0.2179], ["Ga", 0.8333, 0.1667, 0.2179], ["N", 0.1667, 0.6667, 0.2313], ["N", 0.3333, 1.0, 0.2313], ["N", 0.1667, 0.1667, 0.2313], ["N", 0.3333, 0.5, 0.2313], ["N", 0.5, 0.8333, 0.2313], ["N", 0.5, 0.3333, 0.2313], ["N", 0.6667, 0.6667, 0.2313], ["N", 0.8333, 1.0, 0.2313], ["N", 0.6667, 0.1667, 0.2313], ["N", 0.8333, 0.5, 0.2313], ["N", 0.0, 0.8333, 0.2313], ["N", 1.0, 0.3333, 0.2313], ["H", 0.3333, 1.0, 0.2527], ["H", 0.1667, 0.1667, 0.2527], ["H", 0.3333, 0.5, 0.2527], ["H", 0.5, 0.8333, 0.2527], ["H", 0.6667, 0.6667, 0.2527], ["H", 0.6667, 0.1667, 0.2527], ["H", 0.8333, 0.5, 0.2527], ["H", 0.0, 0.8333, 0.2527], ["H", 1.0, 0.3333, 0.2527], ["O", 0.2031, 0.748, 0.7705], ["O", 0.148, 0.3214, 0.9648], ["O", 0.8249, 0.3856, 0.821], ["O", 0.114, 0.802, 0.9595], ["O", 0.4766, 0.4672, 0.7153], ["O", 0.0123, 0.1874, 0.6708], ["O", 0.0357, 0.4325, 0.8633], ["Al", 0.8323, 0.1375, 0.6694], ["Al", 0.4057, 0.7553, 0.8536], ["O", 0.2035, 0.8675, 0.7197], ["Al", 0.5042, 0.6526, 0.9475], ["O", 0.3346, 0.8549, 0.8668], ["Al", 0.4837, 0.3411, 0.9501], ["O", 0.5419, 0.5942, 0.7689], ["O", 0.0475, 0.0274, 0.8203], ["O", 0.8455, 0.2172, 0.632], ["Al", 0.9508, 0.5019, 0.8427], ["O", 0.5263, 0.0368, 0.8262], ["O", 0.1036, 0.5761, 0.8191], ["Al", 0.3198, 0.8482, 0.9042], ["Al", 0.9602, 0.1063, 0.8085], ["Al", 0.6469, 0.0192, 0.8071], ["Al", 0.6703, 0.5306, 0.645], ["Al", 0.99, 0.6932, 0.6401], ["O", 0.6922, 0.8737, 0.6231], ["O", 0.4416, 0.0192, 0.7586], ["O", 0.2186, 0.897, 0.8181], ["Al", 0.8415, 0.1163, 0.7508], ["O", 0.7939, 0.6366, 0.7251], ["O", 0.6886, 0.9944, 0.7339], ["O", 0.6976, 0.3796, 0.6287], ["O", 0.3431, 0.6249, 0.6294], ["O", 0.7604, 0.9618, 0.68], ["O", 0.3944, 0.9031, 0.622], ["Al", 0.0791, 0.883, 0.6982], ["Al", 0.1637, 0.524, 0.8892], ["Al", 0.3737, 0.0037, 0.8434], ["Al", 0.9025, 0.3295, 0.798], ["Al", 0.0872, 0.9246, 0.8008], ["O", 0.9683, 0.0868, 0.7678], ["O", 0.3247, 0.2144, 0.9647], ["O", 0.863, 0.5317, 0.9223], ["Nb", 0.6495, 0.2938, 0.6965], ["O", 0.6124, 0.6978, 0.8231], ["O", 0.7836, 0.9952, 0.8235], ["Al", 0.1545, 0.5814, 0.7553], ["Al", 0.3384, 0.1403, 0.8998], ["O", 0.8027, 0.7897, 0.8701], ["Al", 0.6554, 0.601, 0.7028], ["O", 0.3351, 0.6212, 0.9614], ["O", 0.1798, 0.1209, 0.9161], ["O", 0.2032, 0.3304, 0.6244], ["O", 0.906, 0.428, 0.6762], ["Al", 0.1734, 0.4786, 0.9479], ["Al", 0.3144, 0.828, 0.7002], ["Al", 0.9154, 0.3871, 0.7342], ["O", 0.3131, 0.4909, 0.8114], ["O", 0.6678, 0.4589, 0.6791], ["O", 0.0516, 0.0162, 0.9612], ["O", 0.7471, 0.983, 0.9135], ["Nb", 0.8447, 0.661, 0.8874], ["O", 0.6951, 0.2209, 0.9133], ["O", 0.9181, 0.2399, 0.7247], ["O", 0.2088, 0.1959, 0.723], ["Al", 0.1664, 0.4599, 0.8333], ["O", 0.4598, 0.2141, 0.7006], ["Al", 0.3499, 0.4675, 0.6416], ["O", 0.6767, 0.6709, 0.6671], ["O", 0.9475, 0.7858, 0.7818], ["O", 0.3585, 0.9283, 0.6704], ["Al", 0.3728, 0.7804, 0.6505], ["O", 0.7412, 0.3491, 0.7299], ["Al", 0.46, 0.5874, 0.7375], ["O", 0.4976, 0.4992, 0.9624], ["O", 0.9923, 0.7864, 0.9149], ["Al", 0.0505, 0.5839, 0.6877], ["Al", 0.61, 0.874, 0.7048], ["Al", 0.0325, 0.6514, 0.9345], ["O", 0.8154, 0.1571, 0.9615], ["O", 0.9895, 0.5365, 0.6266], ["O", 0.5236, 0.027, 0.9617], ["O", 0.6892, 0.4863, 0.8874], ["O", 0.4853, 0.289, 0.9162], ["O", 0.5807, 0.8333, 0.8644], ["Al", 0.6017, 0.8304, 0.9012], ["Al", 0.5289, 0.9325, 0.7526], ["O", 0.0476, 0.5238, 0.96], ["Al", 0.6698, 0.8186, 0.6564], ["O", 0.2923, 0.5803, 0.8625], ["O", 0.4859, 0.8851, 0.9148], ["O", 0.6455, 0.3593, 0.9598], ["O", 0.2287, 0.6725, 0.6778], ["Al", 0.2203, 0.7454, 0.8079], ["O", 0.3141, 0.1343, 0.6274], ["O", 0.2831, 0.9726, 0.9175], ["O", 0.0263, 0.2899, 0.8147], ["O", 0.5448, 0.6644, 0.913], ["O", 0.1732, 0.6709, 0.9103], ["O", 0.7795, 0.1585, 0.783], ["O", 0.4451, 0.839, 0.7211], ["O", 0.6946, 0.1733, 0.6776], ["O", 0.1762, 0.4247, 0.915], ["Al", 0.1643, 0.1886, 0.9477], ["O", 0.5125, 0.7969, 0.6707], ["O", 0.6324, 0.8027, 0.9636], ["O", 0.3132, 0.3418, 0.6697], ["O", 0.5111, 0.4961, 0.6266], ["O", 0.9894, 0.9131, 0.726], ["O", 0.1829, 0.0127, 0.7688], ["O", 0.3101, 0.5824, 0.7507], ["Al", 0.2656, 0.9243, 0.7557], ["O", 0.1356, 0.8362, 0.6258], ["Al", 0.8863, 0.7627, 0.7487], ["Al", 0.0974, 0.0757, 0.7466], ["Al", 0.1173, 0.9375, 0.9331], ["Nb", 0.6703, 0.071, 0.9345], ["O", 0.0557, 0.5549, 0.7232], ["O", 0.5701, 0.8696, 0.7827], ["Al", 0.8492, 0.3759, 0.6419], ["Al", 0.3566, 0.298, 0.7043], ["O", 0.9496, 0.6393, 0.8602], ["O", 0.0209, 0.0462, 0.6246], ["Nb", 0.472, 0.6495, 0.7982], ["O", 0.1595, 0.0106, 0.671], ["O", 0.0108, 0.7205, 0.6771], ["O", 0.6026, 0.7216, 0.7177], ["O", 0.9932, 0.4347, 0.7682], ["Al", 0.6911, 0.378, 0.9162], ["Al", 0.7217, 0.8403, 0.845], ["O", 0.3759, 0.7512, 0.8173], ["Al", 0.2844, 0.979, 0.644], ["O", 0.8289, 0.6603, 0.6262], ["O", 0.3573, 0.1167, 0.8652], ["Nb", 0.1399, 0.1615, 0.6521]]}, "definitions": "The barrier for holes is the channel's valence edge less the insulator's, and that for electrons is the insulator's conduction edge less the channel's. By our own rule, the glass's valence edge passes over one filled level for every 20 anions, which in oxides usually puts it 0.2 to 0.7 eV under the highest, and with nitrogen can put it further. Its conduction edge passes over up to as many empty levels that are spread over fewer than ten atoms.", "run_times": ["r²SCAN and HSE06 on the channel's crystal (4 atoms): 11 s on 16 vCPUs (Intel Xeon).", "melt, quench and vibrations of the glass with PET-MAD, 6 runs (120 atoms): 2,654 to 5,078 s each on 4 vCPUs (AMD EPYC).", "r²SCAN relaxation of the glass in the DFT code, 6 runs (120 atoms): 116 to 517 s each on 16 vCPUs (AMD EPYC, Intel Xeon).", "levels of the glass in the DFT code, once with HSE06 and twice with dielectric-dependent PBE0, 6 runs (120 atoms): 138 to 268 s each on 16 vCPUs (AMD EPYC).", "melt and quench of the insulator on the channel with PET-MAD, 10 runs (302 atoms): 1,630 to 3,047 s each on 16 vCPUs (AMD EPYC).", "r²SCAN relaxation of the stack in the DFT code, 10 runs (392 atoms): 337 to 1,024 s each on 16 vCPUs (AMD EPYC, Intel Xeon)."]}